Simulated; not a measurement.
{"formula": "LaMg14Ni", "space_group": "Amm2", "property": "plasma frequency and Fermi velocity", "method": {"name": "r²SCAN", "program": "The DFT code and BoltzTraP2 26.3.1", "known_error": "In our tests on 28 metals, its plasma frequencies missed the measured ones by 13% in the median and were mostly too high, most of all in the magnets Fe and FeSn, at 1.7 and 2.6 times the measured."}, "notes": ["BoltzTraP2 interpolated the bands from 1793 irreducible k-points. The sums over the Fermi surface are at 300 K, without spin–orbit coupling. The plasma frequency is Drude's, unscreened. All electrons are taken to have one mean free path λ, which isn't calculated. Correlations that make electrons heavier are left out."], "caution": "The crystal's structure or ground state is in some doubt; see the notes after the results.", "values": {"plasma_frequency_eV": 3.74, "rms_fermi_velocity_1e5_m_per_s": 5.13, "resistivity_times_mean_free_path_1e-16_ohm_m2": 19.6, "lowest_plasma_frequency_eV": 2.92, "highest_plasma_frequency_eV": 4.32, "resistivity_times_mean_free_path_along_best_axis_1e-16_ohm_m2": 15.7, "resistivity_times_mean_free_path_along_worst_axis_1e-16_ohm_m2": 29.5}, "structure": {"cell": {"a": 10.229, "b": 6.081, "c": 11.806}, "sites": [["La", "2a", 0, 0, 0], ["Mg", "2b", 0.5, 0, 0.0257], ["Mg", "2b", 0.5, 0, 0.5164], ["Mg", "4c", 0.2019, 0, 0.3887], ["Mg", "4c", 0.268, 0, 0.8589], ["Mg", "4d", 0, 0.2374, 0.7464], ["Mg", "4e", 0.5, 0.2448, 0.2703], ["Mg", "8f", 0.2515, 0.2464, 0.6178], ["Ni", "2a", 0, 0, 0.5523]], "relaxed_in": "r²SCAN", "starting_structure": "a calculated one from the Alexandria database"}, "ground_state": {"method": "r²SCAN", "program": "dft", "energy_above_hull_meV_per_atom": 118, "magnetic_order": "none"}, "notes_on_the_results": {"notes": ["The plasma frequency is 4.32 eV along c, 3.84 along b and 2.92 along a, with a root mean square of 3.74. On their own k-mesh, these sums have 0.47 states per eV and atom at the Fermi level.", "The resistivity times λ is 15.7 × 10⁻¹⁶ Ω m² along c, 18.0 along b and 29.5 along a, with a harmonic mean of 19.6.", "The remaining notes are on the crystal's structure and ground state.", "Learned potentials relaxed some other structures of this formula and put them higher, and DFT didn't calculate them, so one may still be lower."]}, "run_times": {"this_property": ["r²SCAN single point with band energies, 10 runs (16 atoms, 120 k-points): from 20 s (bands at 52 k-points) to 2.1 min (bands at 897 k-points) on 16 vCPUs, summing to 12 min.", "BoltzTraP2, band interpolation and Boltzmann transport, 5 runs (16 atoms, 9 bands): from 4 s (52 irreducible k-points) to 28 s (1,793 irreducible k-points) on 4 vCPUs (AMD EPYC), summing to 53 s.", "Together these used 3.2 vCPU-hours."]}}